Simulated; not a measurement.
{"series": "Core levels of the products of the adsorption of compounds of S on bare cubic TaN(100), distorted", "what_changes": "the ligands", "about": "These values are gathered from the members' own records, and the series may have further members that aren't given here. A pair of members is compared in the methods that have both. The methods disagree on it if two put it in opposite orders, each by more than any stated margin, and it's otherwise too close to tell if one is within that margin. Signs are counted likewise. A percentage is null where the mean size is within the margin. Agreement between methods doesn't show that they're right.", "quantities": [{"quantity": "shift of the named atom's line from the free molecule's, in eV", "methods_and_checks": ["Plane-wave PAW DFT in VASP 6.6.1, as the difference of total energies with and without a core hole, corrected on a surface for the hole's periodic images. Each functional takes the same structure, which r²SCAN+rVV10 in our DFT code relaxed, mostly from a learned potential's proposal. Each element's binding energies are tied to one measured line, so the functionals' agreement on their size shows little, and it's their changes between members that test them. The runs have a frozen core, and on our test molecules r²SCAN's 2p shifts of Al, Si, P and S were on average 6 to 7% larger than all-electron PySCF's, by up to 0.6 eV, and some metals' were off by as large a share or more. A small shift whose initial- and final-state parts nearly cancel can be off by a larger one. A member with unlike atoms of an element gives the sort that its note names. Unless the quantity names an element, that atom can be of another element from one member to the next, as the one that binds comes first. Outside metals each face has its own zero, its vacuum level, so a change of binding energy between faces includes that of their potentials, and spectra wouldn't show it as it stands. Members can differ in their site and coverage, and their own records have the known errors."], "members": [{"member": "SOCl2", "note": "2p3/2 of Cl, bonded to Ta of the surface; counted from free SOCl2's Cl bonded to S; its own record has a doubt; its sort is unchecked against measurements. Here the slab is probably too thin or too distorted, so Ta's lines may be off by 0.8 eV, which can be most of a shift, and others are less sure.", "r²SCAN": -4.86, "RPBE": -4.82, "PBEsol": -4.66}, {"member": "SF4", "note": "2p3/2 of S, bonded to Ta of the surface; counted from free SF4's S bonded to 4 F; its own record has a doubt; its sort is unchecked against measurements. Here the slab is probably too thin or too distorted, so Ta's lines may be off by 0.8 eV, which can be most of a shift, and others are less sure.", "r²SCAN": -13.33, "RPBE": -12.99, "PBEsol": -12.66}, {"member": "SF6", "note": "2p3/2 of S in F2S, bonded to 2 F, and to Ta of the surface; counted from free SF6's S bonded to 6 F; its own record has a doubt; its sort is unchecked against measurements. Here the slab is probably too thin or too distorted, so Ta's lines may be off by 0.8 eV, which can be most of a shift, and others are less sure.", "r²SCAN": -11.36, "RPBE": -11.07, "PBEsol": -10.73}], "agreement": {"margin": 0.1, "all methods": {"on_each_member's_sign": {"agree": 3, "disagree": 0}, "on_each_pair's_order": {"agree": 3, "disagree": 0}}, "RPBE against r²SCAN": {"on_each_member's_sign": {"agree": 3, "disagree": 0}, "on_each_pair's_order": {"agree": 3, "disagree": 0}, "mean_difference": 0.223, "mean_absolute_difference_as_percent_of_the_mean_size": 2.3, "mean_absolute_difference_in_changes_between_members_as_percent_of_their_mean_size": 3.5}, "PBEsol against r²SCAN": {"on_each_member's_sign": {"agree": 3, "disagree": 0}, "on_each_pair's_order": {"agree": 3, "disagree": 0}, "mean_difference": 0.5, "mean_absolute_difference_as_percent_of_the_mean_size": 5.1, "mean_absolute_difference_in_changes_between_members_as_percent_of_their_mean_size": 5.5}}}, {"quantity": "S 2p3/2 binding energy from the Fermi level, in eV", "methods_and_checks": ["Plane-wave PAW DFT in VASP 6.6.1, as the difference of total energies with and without a core hole, corrected on a surface for the hole's periodic images. Each functional takes the same structure, which r²SCAN+rVV10 in our DFT code relaxed, mostly from a learned potential's proposal. Each element's binding energies are tied to one measured line, so the functionals' agreement on their size shows little, and it's their changes between members that test them. The runs have a frozen core, and on our test molecules r²SCAN's 2p shifts of Al, Si, P and S were on average 6 to 7% larger than all-electron PySCF's, by up to 0.6 eV, and some metals' were off by as large a share or more. A small shift whose initial- and final-state parts nearly cancel can be off by a larger one. A member with unlike atoms of an element gives the sort that its note names. Unless the quantity names an element, that atom can be of another element from one member to the next, as the one that binds comes first. Outside metals each face has its own zero, its vacuum level, so a change of binding energy between faces includes that of their potentials, and spectra wouldn't show it as it stands. Members can differ in their site and coverage, and their own records have the known errors."], "members": [{"member": "SOCl2", "note": "2p3/2 of S in OS, bonded to O, and to Ta of the surface; its own record has a doubt; its sort is unchecked against measurements. Here the slab is probably too thin or too distorted, so Ta's lines may be off by 0.8 eV, which can be most of a shift, and others are less sure.", "r²SCAN": 162.13, "RPBE": 162.15, "PBEsol": 162.21}, {"member": "SF4", "note": "2p3/2 of S, bonded to Ta of the surface; its own record has a doubt; its sort is unchecked against measurements. Here the slab is probably too thin or too distorted, so Ta's lines may be off by 0.8 eV, which can be most of a shift, and others are less sure.", "r²SCAN": 160.8, "RPBE": 160.82, "PBEsol": 160.89}, {"member": "SF6", "note": "2p3/2 of S in F2S, bonded to 2 F, and to Ta of the surface; its own record has a doubt; its sort is unchecked against measurements. Here the slab is probably too thin or too distorted, so Ta's lines may be off by 0.8 eV, which can be most of a shift, and others are less sure.", "r²SCAN": 165.45, "RPBE": 165.31, "PBEsol": 165.35}], "agreement": {"margin": 0.1, "all methods": {"on_each_member's_sign": {"agree": 3, "disagree": 0}, "on_each_pair's_order": {"agree": 3, "disagree": 0}}, "RPBE against r²SCAN": {"on_each_member's_sign": {"agree": 3, "disagree": 0}, "on_each_pair's_order": {"agree": 3, "disagree": 0}, "mean_difference": -0.0333, "mean_absolute_difference_as_percent_of_the_mean_size": 0.0, "mean_absolute_difference_in_changes_between_members_as_percent_of_their_mean_size": 3.4}, "PBEsol against r²SCAN": {"on_each_member's_sign": {"agree": 3, "disagree": 0}, "on_each_pair's_order": {"agree": 3, "disagree": 0}, "mean_difference": 0.0233, "mean_absolute_difference_as_percent_of_the_mean_size": 0.1, "mean_absolute_difference_in_changes_between_members_as_percent_of_their_mean_size": 4.1}}}, {"quantity": "shift from the substrate's own line, of a surface atom that the species has changed, in eV", "methods_and_checks": ["Plane-wave PAW DFT in VASP 6.6.1, as the difference of total energies with and without a core hole, corrected on a surface for the hole's periodic images. Each functional takes the same structure, which r²SCAN+rVV10 in our DFT code relaxed, mostly from a learned potential's proposal. Each element's binding energies are tied to one measured line, so the functionals' agreement on their size shows little, and it's their changes between members that test them. The runs have a frozen core, and on our test molecules r²SCAN's 2p shifts of Al, Si, P and S were on average 6 to 7% larger than all-electron PySCF's, by up to 0.6 eV, and some metals' were off by as large a share or more. A small shift whose initial- and final-state parts nearly cancel can be off by a larger one. A member with unlike atoms of an element gives the sort that its note names. Unless the quantity names an element, that atom can be of another element from one member to the next, as the one that binds comes first. Outside metals each face has its own zero, its vacuum level, so a change of binding energy between faces includes that of their potentials, and spectra wouldn't show it as it stands. Members can differ in their site and coverage, and their own records have the known errors."], "members": [{"member": "SOCl2", "note": "4f7/2 of surface Ta bonded to 5 N, and to O of the species; its own record has a doubt; its sort is unchecked against measurements. Here the slab is probably too thin or too distorted, so Ta's lines may be off by 0.8 eV, which can be most of a shift, and others are less sure.", "r²SCAN": 0.1, "RPBE": 0.02, "PBEsol": -0.01}, {"member": "SF4", "note": "4f7/2 of surface Ta bonded to 5 N, and to F of the species; its own record has a doubt; its sort is unchecked against measurements. Here the slab is probably too thin or too distorted, so Ta's lines may be off by 0.8 eV, which can be most of a shift, and others are less sure.", "r²SCAN": 0.41, "RPBE": 0.32, "PBEsol": 0.3}, {"member": "SF6", "note": "4f7/2 of surface Ta bonded to 5 N, and to F of the species; its own record has a doubt; its sort is unchecked against measurements. Here the slab is probably too thin or too distorted, so Ta's lines may be off by 0.8 eV, which can be most of a shift, and others are less sure.", "r²SCAN": 0.32, "RPBE": 0.23, "PBEsol": 0.21}], "agreement": {"margin": 0.1, "all methods": {"on_each_member's_sign": {"agree": 2, "disagree": 0, "too_close_to_tell": 1}, "on_each_pair's_order": {"agree": 2, "disagree": 0, "too_close_to_tell": 1}}, "RPBE against r²SCAN": {"on_each_member's_sign": {"agree": 2, "disagree": 0, "too_close_to_tell": 1}, "on_each_pair's_order": {"agree": 2, "disagree": 0, "too_close_to_tell": 1}, "mean_difference": -0.0867, "mean_absolute_difference_as_percent_of_the_mean_size": 31.3, "mean_absolute_difference_in_changes_between_members_as_percent_of_their_mean_size": 3.2}, "PBEsol against r²SCAN": {"on_each_member's_sign": {"agree": 2, "disagree": 0, "too_close_to_tell": 1}, "on_each_pair's_order": {"agree": 2, "disagree": 0, "too_close_to_tell": 1}, "mean_difference": -0.11, "mean_absolute_difference_as_percent_of_the_mean_size": 39.8, "mean_absolute_difference_in_changes_between_members_as_percent_of_their_mean_size": 0.0}}}, {"quantity": "F 1s binding energy from the Fermi level, in eV", "methods_and_checks": ["Plane-wave PAW DFT in VASP 6.6.1, as the difference of total energies with and without a core hole, corrected on a surface for the hole's periodic images. Each functional takes the same structure, which r²SCAN+rVV10 in our DFT code relaxed, mostly from a learned potential's proposal. Each element's binding energies are tied to one measured line, so the functionals' agreement on their size shows little, and it's their changes between members that test them. The runs have a frozen core, and on our test molecules r²SCAN's 2p shifts of Al, Si, P and S were on average 6 to 7% larger than all-electron PySCF's, by up to 0.6 eV, and some metals' were off by as large a share or more. A small shift whose initial- and final-state parts nearly cancel can be off by a larger one. A member with unlike atoms of an element gives the sort that its note names. Unless the quantity names an element, that atom can be of another element from one member to the next, as the one that binds comes first. Outside metals each face has its own zero, its vacuum level, so a change of binding energy between faces includes that of their potentials, and spectra wouldn't show it as it stands. Members can differ in their site and coverage, and their own records have the known errors."], "members": [{"member": "SF4", "note": "1s of F, bonded to Ta of the surface; its own record has a doubt; its sort is unchecked against measurements. Here the slab is probably too thin or too distorted, so Ta's lines may be off by 0.8 eV, which can be most of a shift, and others are less sure.", "r²SCAN": 684.18, "RPBE": 684.14, "PBEsol": 684.17}, {"member": "SF6", "note": "1s of F, bonded to Ta of the surface; its own record has a doubt; its sort is unchecked against measurements. Here the slab is probably too thin or too distorted, so Ta's lines may be off by 0.8 eV, which can be most of a shift, and others are less sure.", "r²SCAN": 684.21, "RPBE": 684.17, "PBEsol": 684.2}], "agreement": {"margin": 0.1, "all methods": {"on_each_member's_sign": {"agree": 2, "disagree": 0}, "on_each_pair's_order": {"agree": 0, "disagree": 0, "too_close_to_tell": 1}}, "RPBE against r²SCAN": {"on_each_member's_sign": {"agree": 2, "disagree": 0}, "on_each_pair's_order": {"agree": 0, "disagree": 0, "too_close_to_tell": 1}, "mean_difference": -0.04, "mean_absolute_difference_as_percent_of_the_mean_size": 0.0, "mean_absolute_difference_in_changes_between_members_as_percent_of_their_mean_size": null}, "PBEsol against r²SCAN": {"on_each_member's_sign": {"agree": 2, "disagree": 0}, "on_each_pair's_order": {"agree": 0, "disagree": 0, "too_close_to_tell": 1}, "mean_difference": -0.01, "mean_absolute_difference_as_percent_of_the_mean_size": 0.0, "mean_absolute_difference_in_changes_between_members_as_percent_of_their_mean_size": null}}}]}